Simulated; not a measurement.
{"material": "amorphous Si₉₃Al₇ oxynitride with 91% N", "nominal_atomic_percent": {"Al": 2.98, "N": 52.29, "O": 5.17, "Si": 39.57}, "how_its_cells_were_made": "The learned potential PET-MAD-S 1.6 cooled 6 melts of about 101 atoms (starting temperature 3700 to 4200 K) at 82 to 93 K/ps, with its pressure corrected to DFT's, to 45% of their starting temperature, and then to 300 K in a few ps. VASP, in r²SCAN+rVV10 without spin, then relaxed each glass's atoms and volume at 0 K. Springs kept the hot anions from pairing. So fast a quench leaves more disorder than a real glass has, and the composition may really crystallise or unmix.", "cell": "Number 2 of 6. One cell's values scatter about the glass's.", "atoms_in_the_cell": {"Al": 3, "N": 53, "O": 5, "Si": 40}, "structure": {"method": "A learned potential's quench, last relaxed in r²SCAN+rVV10 by our DFT code.", "cubic_cell_side_angstrom": 10.313, "positions_angstrom": {"Al": [[1.45, 8.86, 2.86], [4.53, 8.33, 6.23], [8.73, 5.75, 7.03]], "N": [[5.7, 8.36, 9.56], [9.33, 5.8, 5.27], [4.86, 4.17, 5.07], [5.42, 10.0, 4.22], [0.56, 0.82, 9.35], [3.83, 9.58, 7.58], [5.99, 0.72, 9.13], [8.59, 8.34, 5.39], [1.77, 2.24, 1.55], [0.55, 5.56, 0.64], [4.93, 0.07, 1.37], [8.51, 0.12, 0.07], [0.57, 8.24, 9.94], [4.52, 1.54, 6.13], [1.47, 3.57, 9.36], [8.36, 7.28, 0.12], [5.89, 7.43, 5.14], [5.56, 4.3, 2.26], [0.98, 1.85, 3.86], [4.57, 6.78, 7.49], [1.93, 7.08, 2.41], [1.08, 8.15, 6.92], [2.96, 4.08, 3.49], [9.19, 9.2, 7.92], [5.71, 3.08, 7.88], [7.57, 2.85, 9.78], [1.88, 1.89, 6.71], [2.49, 6.03, 5.77], [4.54, 1.9, 2.98], [2.11, 6.19, 8.67], [0.62, 8.24, 4.52], [9.74, 6.56, 8.45], [7.3, 7.11, 7.65], [9.51, 7.04, 2.64], [7.93, 4.19, 7.34], [6.24, 9.51, 6.78], [7.02, 6.48, 2.83], [9.74, 2.32, 1.16], [6.0, 5.28, 9.6], [3.44, 5.37, 0.73], [7.18, 1.73, 5.34], [3.38, 1.69, 8.64], [0.43, 4.53, 3.25], [8.52, 1.5, 7.81], [10.31, 0.33, 6.2], [8.01, 3.74, 3.74], [9.71, 3.0, 5.66], [7.21, 8.99, 1.91], [3.38, 4.1, 7.36], [4.82, 7.74, 1.94], [0.33, 9.97, 1.77], [4.89, 2.84, 0.26], [7.1, 1.8, 1.94]], "O": [[8.06, 4.56, 1.32], [8.8, 0.79, 3.19], [2.8, 9.91, 3.03], [3.2, 8.47, 5.15], [4.18, 6.25, 3.56]], "Si": [[0.58, 6.0, 2.31], [5.85, 0.56, 5.56], [8.03, 7.47, 1.83], [7.7, 2.02, 3.73], [7.66, 1.2, 9.24], [3.47, 5.2, 4.68], [3.2, 5.8, 7.39], [8.23, 2.98, 0.97], [3.49, 6.64, 1.97], [9.48, 7.26, 4.38], [10.3, 9.84, 0.09], [1.91, 7.66, 5.52], [1.0, 7.47, 8.42], [7.15, 4.81, 2.65], [5.34, 1.73, 1.49], [5.38, 9.63, 8.35], [4.3, 0.16, 3.08], [4.94, 2.08, 9.05], [0.38, 1.3, 2.32], [2.36, 2.92, 8.03], [5.77, 6.79, 8.68], [9.52, 4.28, 4.48], [0.62, 1.76, 5.54], [1.97, 5.13, 10.03], [10.01, 8.99, 6.19], [3.3, 0.82, 7.15], [8.24, 2.65, 6.56], [9.87, 0.49, 7.89], [4.99, 4.52, 0.58], [5.64, 8.9, 0.96], [1.62, 3.23, 2.97], [4.7, 3.25, 6.51], [8.01, 0.19, 1.74], [7.07, 8.12, 6.12], [9.94, 6.73, 10.19], [4.57, 3.47, 3.46], [8.48, 7.88, 8.71], [6.88, 4.0, 8.67], [5.61, 7.26, 3.51], [0.85, 2.31, 0.08]]}}, "density": {"method": "The volume that VASP's r²SCAN+rVV10 gave after the learned potential's quench.", "known_error": "It was 4% from the measured density (root mean square) in 45 oxide glasses and dense films.", "g_per_cm3": 3.07}, "thermal_conductivity": {"method": "Calculated by the harmonic theory of Allen and Feldman, in r²SCAN+rVV10 without spin, by our plane-wave PAW DFT code. That relaxed the cell's atoms again at its volume, to 0.003 eV/Å, and found its force constants by perturbation theory, at 500 eV and Γ. They were interpolated to 4×4×4 wavevectors, with the long-ranged forces of the Born charges. A mode's diffusivity sums its couplings to the others by the heat flux, and we gave that sum's delta function a Gaussian's standard deviation of 1.8 meV, which is four spacings of the lower half of the modes. The modes have Bose–Einstein statistics, and the structure is frozen at every temperature. Anharmonicity, the long free paths of sound waves, any electrons' heat and a film's interfaces are left out.", "known_error": "It usually reads low, and it failed its check on films. For about 55 bulk oxide glasses at room temperature, it gave a median 0.8 of the measured value, and 0.65 to 1.1 for eight in ten. About a quarter of those were measured as diffusivities, which we multiplied by our own heat capacities. For 19 oxide and nitride films the median was 0.8 too, but that range was 0.5 to 1.6, and it predicted the changes between one laboratory's films no better than assuming none. In–Zn and In–Ga–Zn oxides read 0.45 to 0.75, and no oxide of Hf or Zr could be checked. Other temperatures are nearly unchecked, and the cold values can be much lower still, as Si₃N₄'s was at 100 K.", "cautions": ["Some of these results are doubtful; see the notes after them."], "at_300_k_w_per_m_k": 1.46, "along_x_y_and_z_at_300_k_w_per_m_k": [1.28, 1.54, 1.57], "by_temperature_w_per_m_k": {"100 K": 0.512, "150 K": 0.848, "200 K": 1.11, "250 K": 1.31, "300 K": 1.46, "400 K": 1.67, "500 K": 1.79, "600 K": 1.87}, "notes_on_the_results": {"cautions": ["In this cell, halving or doubling the Gaussian changes the value at 100 K by 17%."]}}, "dielectric_response": {"method": "Perturbation theory in r²SCAN+rVV10 by our DFT code, on a shifted 2×2×2 mesh, with the ions' part from the harmonic modes at Γ. One soft mode can dominate that part in a cell.", "known_error": "These weren't themselves checked against measurements. In 356 oxide cells both constants were a median 2% above those of a method in VASP, whose static constant erred by about 25% against measured oxides. That one was 1.6 to 1.8 times too high for five of nine films with much La or Zr, and only 0.4 to 0.6 of the four highest measured constants, those of Nb₂O₅, SrTa₂O₆, LaLuO₃ and a bismuth borate.", "electronic_dielectric_constant": 4.07, "static_dielectric_constant": 8.94, "mean_born_charges_e": {"Al": 2.95, "N": -2.45, "O": -2.06, "Si": 3.28}}, "run_times": ["r²SCAN+rVV10 relaxation, perturbation theory with a field and Allen–Feldman sums in our DFT code (101 atoms): 370 s on 16 vCPUs (AMD EPYC)."]}